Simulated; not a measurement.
{"formula": "V5Co", "space_group": "Cmmm", "property": "optical response and colour of a metal", "method": {"name": "r²SCAN", "program": "dft", "known_error": "In our tests on 21 metals, its reflectance near 633 nm missed the measured one by 4 percentage points in the median, but by 19 to 28 in copper, TiN and AuAl₂, and in an earlier test by 38 in VN."}, "notes": ["The spectrum is that of independent particles, without local fields or spin–orbit coupling. The free electrons' damping isn't calculated, but taken as 0.1 eV. The transitions between bands are smeared by 0.1 eV, and their lifetimes, which would smooth peaks and dips, are left out.", "A reflectance is a flat surface's at normal incidence, and the colour is that of its mirror reflection in daylight. They and ε are means over polarisations. The film is free-standing and has that mean ε, and the sunlight is AM1.5G. The sphere is far smaller than the wavelength, and a value for a range is a mean over photon energy. The dip is the lowest clear local minimum from 390 to 750 nm, and its place is only rough.", "These are the figures of the magnetic order that is given, and can change much with that order. The plasma energy and colour can be far off if the moments are false.", "The lowest plasmon is taken as the first energy at which ε₁ rises through zero with an ε₂ under 2, or under 5 if that zero is sharp. The strongest peak of energy loss can lie far higher. Over 8 eV ε₁ often grazes zero, so the plasmon can be many eV wide, and another zero could have counted. Its energy hasn't been tested against measurement.", "The remaining notes are on the crystal's structure and ground state.", "r²SCAN puts the magnetic metals Cr, Fe and Co too low in energy beside many of their compounds, so one that has been made can seem unstable, most of all where that element is among its competing phases.", "r²SCAN can give a metal moments that are too large, or that the real one lacks, and can choose the wrong order."], "structure": {"cell": {"a": 2.953, "b": 12.288, "c": 4.201}, "sites": [["V", "2a", 0, 0, 0], ["V", "4i", 0, 0.3331, 0], ["V", "4j", 0, 0.1631, 0.5], ["Co", "2c", 0.5, 0, 0.5]], "relaxed_in": "r²SCAN", "starting_structure": "a calculated one from the Alexandria database"}, "values": {"unscreened_plasma_energy_of_free_electrons_eV": 4.93, "least_unscreened_plasma_energy_over_polarisations_eV": 3.94, "polarisation_of_plasmon_and_onset": "along a", "lowest_plasmon_eV": 12.54, "interband_onset_eV": null, "reflectance_percent": {"450 nm": 54, "550 nm": 59, "633 nm": 62, "650 nm": 62}, "permittivity_at_633_nm": {"ε1": -3.8, "ε2": 29}, "dip_in_reflectance": {"wavelength_nm": 460, "reflectance_percent": 53}, "interband_ε2": {"0.5 eV": 104, "0.75 eV": 63, "1 eV": 45, "1.25 eV": 37, "1.5 eV": 36, "2 eV": 28, "3 eV": 25, "5 eV": 9.2}, "plasmonic_quality_−ε1/ε2_at_633_nm": 0.13, "colour_CIELAB": {"L*": 81, "a*": 1, "b*": 4, "C*": 4}, "sunlight_absorbed_by_an_opaque_piece_percent": 36, "daylight_through_a_10_nm_film_percent": 17, "width_of_hyperbolic_range_eV": 0.0, "absorption_of_a_small_sphere_in_water_um2_per_um3": {"400 to 700 nm": 10, "700 to 1350 nm": 3.8}, "mean_interband_ε2_from_800_to_2500_nm": 53}, "ground_state": {"method": "r²SCAN", "program": "dft", "energy_above_hull_meV_per_atom": 22, "magnetic_order": "ferrimagnetic"}, "notes_on_the_results": {"notes": ["The free electrons' plasma energy is 4.93 eV (5.6 along a, 3.9 along b and 5.1 along c). The plasmon is given for light polarised along a, where the crystal conducts best. That polarisation's ε₁ first rises through zero at 2.66 eV, but with an ε₂ of 21 that is too damped to count as a plasmon. The lowest zero that is sharp, or has little loss, is the plasmon at 12.54 eV.", "Up to 8 eV, the mean ε₂ of the transitions between bands has a local peak of 4.8 at 7.3 eV. For light polarised along a, the ε₂ of the transitions between bands is already over 1 at 0.3 eV, the lowest energy that is looked at, so no onset is given. A clear window, in which it stays under 1 just above the plasmon, is looked for only where the plasmon lies under 5 eV.", "At 633 nm, depending on the polarisation, it reflects 62% along a, 63% along b and 60% along c, a contrast of 2 points by the unrounded values.", "The absorption of a small sphere of it in water has no strong, clear peak between 0.5 and 5 eV, but rises to 36 μm² per μm³ by 5 eV. The sphere's plasmon needs ε₁ near −3.5 and a small ε₂.", "From 1.28 eV to 1.65 eV, ε₁ is negative for one polarisation and positive for another, and that is the widest of several such stretches. But to count as hyperbolic it has to be larger in size than ε₂ in both, and no such range is 0.05 eV wide. Within that stretch it comes nearest at 1.40 eV, where ε is −5.4 + 40i along a, −6.2 + 37i along b and 3.0 + 35i along c."]}, "run_times": {"this_property": ["r²SCAN single point with independent-particle optics (6 atoms, 1,120 k-points, 55 empty bands, spin-polarised): 23 min on 4 vCPUs (AMD EPYC)."]}}